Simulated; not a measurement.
{"formula": "ScIn(PO4)2", "space_group": "I-4m2", "property": "surface energy and band edges", "of": {"face": "(3 1 0)", "terminations": ["O (out of InPO2), with O at 0.74 Å, O at 1.02 Å, ScP at 1.11 Å and O at 1.49 Å beneath it as cut", "O, with O at 0.76 Å, InPO (out of InPO2) at 1.12 Å and O at 1.52 Å beneath it as cut"]}, "method": {"name": "r²SCAN on a slab, with HSE06 for the band edges that are marked so", "program": "dft", "known_error": "In our tests on ten faces, ionisation energies were on average 0.4 eV off in HSE06 and 0.8 in r²SCAN, and up to 1.1 and 1.7 too low (MgO), and seven faces' affinities 0.3 and 0.4 eV off on average, and up to 0.9 and 1.2; the surface energy is untested."}, "notes": ["The band edges are the crystal's own, and leave out the face's states in the gap, which either side may hold.", "The cut isn't flat, but goes round some atoms.", "The cut breaks 6.5 In–O (2.20 Å) and 6.5 Sc–O (2.18 Å) bonds per nm², for the two new faces together.", "The slab's two sides differ, so its energy and stress are their means, and any pair of numbers is in the order of the terminations.", "The slab is bare and stoichiometric. A learned potential (PET-OMat) chose its cut and starting positions, from which r²SCAN relaxed it, with its middle held. A reconstruction may have been missed.", "The remaining notes are on the crystal's structure and ground state.", "The gap in r²SCAN is typically 20 to 30% too narrow, by our tests."], "structure": {"cell": {"a": 6.642, "c": 5.847}, "sites": [["Sc", "2a", 0, 0, 0], ["In", "2c", 0, 0.5, 0.25], ["P", "2b", 0, 0, 0.5], ["P", "2d", 0, 0.5, 0.75], ["O", "8i", 0.177, 0, 0.6698], ["O", "8i", 0.319, 0, 0.0848]], "relaxed_in": "r²SCAN", "starting_structure": "a calculated one, made by putting other elements into a structure from the Materials Project or the Crystallography Open Database and relaxing it with the learned potential PET-OMat", "slab": {"atoms": 96, "thickness_A": 16.8, "surface_cell": {"a": 5.85, "b": 10.9, "gamma": 105.6}}}, "values": {"mean_surface_energy_J_per_m2": 0.86, "ionisation_energy_eV": [8.48, 8.36], "electron_affinity_eV": [3.7, 3.58], "ionisation_energy_hse06_eV": [9.35, 9.23], "electron_affinity_hse06_eV": [3.4, 3.28], "filled_surface_states_above_valence_top_eV": 0.36, "empty_surface_states_below_conduction_bottom_eV": 0.48, "mean_tensile_surface_stress_averaged_over_directions_N_per_m": 2.2, "outer_atoms_move_out_from_slab_middle_A": [{"O": -0.01}, {"O": -0.03}]}, "ground_state": {"method": "r²SCAN", "program": "dft", "energy_above_hull_meV_per_atom": 17, "magnetic_order": "none"}, "run_times": {"this_property": ["The learned potential PET-OMat, first guess at the structure, which DFT may not use (12 atoms): 10 s on 4 vCPUs (AMD EPYC).", "The learned potential PET-OMat, screening and relaxations of candidate slabs, 3 runs (at most 128 atoms): from 2.9 min (1 face) to 9.1 min (13 faces) on 16 vCPUs (AMD EPYC), summing to 18 min.", "r²SCAN relaxation in a fixed cell, 6 runs (cell with vacuum): from 15 s (36 atoms, 9 k-points, 5 steps) to 62 s (96 atoms, 6 k-points, 6 steps) on 16 vCPUs (AMD EPYC), summing to 2.9 min.", "r²SCAN single point, 8 runs (cell with vacuum): from 19 s (48 atoms, 16 k-points) to 45 s (96 atoms, 8 k-points) on 16 vCPUs (AMD EPYC), summing to 3.8 min.", "r²SCAN single point, 6 runs: from 9 s (12 atoms, 128 k-points) to 42 s (36 atoms, 16 k-points, cell with vacuum) on 4 vCPUs (AMD EPYC), summing to 2.1 min.", "r²SCAN single point with band energies, 3 runs (cell with vacuum): from 47 s (60 atoms, 16 k-points, bands at 38 k-points) to 1.9 min (96 atoms, 8 k-points, bands at 22 k-points) on 16 vCPUs (AMD EPYC), summing to 3.8 min.", "r²SCAN single point with band energies, 2 runs (12 atoms, bands at 1 k-point): 7 s (45 k-points) and 7 s (4×4×4 k-mesh) on 4 vCPUs (AMD EPYC).", "HSE06 single point with band energies (12 atoms, 45 k-points, bands at 4 k-points): 12 s on 16 vCPUs (AMD EPYC).", "HSE06 single point, 3 runs (cell with vacuum): from 34 s (36 atoms, 9 k-points) to 1.9 min (60 atoms, 6 k-points) on 16 vCPUs (AMD EPYC), summing to 3.3 min.", "Together these used 8.6 vCPU-hours.", "These runs were for 3 cuts of its faces together."]}}